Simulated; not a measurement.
{"material": "A free film of α-PbO₂-type (Pbcn) GeO2 with (001) faces, 6 layers of cations thick, in a 2×1 cell, at its crystal's own lattice, with 5 × (H2O taken up) on each face of the cell", "series": ["A free film of a compound in the phase α-PbO₂-type (Pbcn) with (001) faces, 6 layers of cations thick, in a 2×1 cell, at its crystal's own lattice, with 5 × (H2O taken up) on each face of the cell. What changes is the compound.", "A free film of α-PbO₂-type (Pbcn) GeO2 with (001) faces, 6 layers of cations thick, in a 2×1 cell, at its crystal's own lattice, with n × (H2O taken up) on each face of the cell. What changes is the number n.", "A free film of α-PbO₂-type (Pbcn) GeO2 with (001) faces, 6 layers of cations thick, in a 2×1 cell, at its crystal's own lattice, with both faces ended alike. What changes is the ending."], "method": "Plane-wave PAW DFT in VASP 6.6.1, with static nuclei and a 600 eV cutoff, on a neutral periodic film of Ge24O58H20 with 14 Å of vacuum and a dipole correction. It was cut from the crystal's r²SCAN+rVV10 structure (indexed on a cell of 4.305, 5.324 and 4.773 Å at 90.0°, 90.0° and 90.0°), with a face of 8.611 × 5.324 Å at 90.0°. Energies are on a 1×3 k-mesh that is shifted off Γ. Levels are on a 2×4 one with Γ, which can miss a band's edge, and so are HSE06's energies, as differences from r²SCAN+rVV10's. One-shot HSE06 is HSE06's energy and levels on r²SCAN+rVV10's orbitals, without self-consistency. There is no vibrational energy, substrate or electrode. The learned potential PET-MAD, with an electrostatic term of ours, relaxed 845 arrangements of a face on 1 cut of the crystal, with the inside held, and then 45 whole films. It also relaxed 6 starts made from the forms that like films take at another thickness or strain, in a smaller cell or in a like compound. With steps from PET-MAD, r²SCAN+rVV10 relaxed 6 structures, and this is the lowest that keeps the phase. The others ended +0.03, +0.04, +0.17, +0.17 and +0.17 eV from it. No larger cell was searched, and no other phase unless this film or a like one fell into it. Its cations were cut only as they can be in the face's smallest cell. Every atom was free, with no symmetry. The other functionals' values are single points on that structure and on its crystal's. By our own marks, a film keeps its phase if at most a twentieth of its middle layers' bonds break, as few are new, and as vectors they lie within 0.35 Å of the crystal's on average. A bond that moves by over 1.2 Å counts as broken.", "known_errors": ["r²SCAN+rVV10's adsorption energies of water, with no vibrations, against 10 heats measured on oxides' powders: 39% off on average (our mark is 25%), and 10 are too large in size; the changes between them are 59% off (mark 50%), and 26 of 33 go the right way. This missed our marks.", "r²SCAN+rVV10's adsorption energies of water and ammonia, with no vibrations, against 6 from thermal desorption off single faces of TiO2 and MgO: 24% off on average (our mark is 25%), and 5 are too large in size; the changes between them are 40% off (mark 50%), and 6 of 6 go the right way. This met our marks.", "r²SCAN+rVV10's surface energies with water, against 7 measured on powders: 62% off on average (our mark is 25%), and 0 are too large in size; the changes between them are 92% off (mark 50%), and 13 of 17 go the right way. This missed our marks.", "The crystals' ionisation energies in HSE06, one-shot or self-consistent, against 9 from photoemission on oxides and GaN: 7% off on average (our mark is 10%), and 3 are too large in size; the changes between them are 71% off (mark 50%), and 24 of 27 go the right way. This missed our marks.", "A search with twice the effort, from another seed, found a lower form, by over 0.02 J/m², in 3 of 34 films with an ending or moved ions that keep their phase. The largest gain was 0.09 J/m², or 8% of their mean surface energy.", "The records give the forms so found, but a film with no such start may have missed as much.", "With hydrogen on the faces, the levels depend on which of several nearly tied arrangements is lowest. In 33 of our first 94 watered films with several forms, those within 0.1 eV of each other differed by over 0.5 eV in the vacuum's step, and by up to 1.9 eV, or 30% of an ionisation energy.", "In PBEsol, Quantum ESPRESSO's energies for each area differ from VASP's by 1.1% on average, in 82 of our bare films.", "On average over the 15 of our bare GeO2 films that had both, one-shot HSE06 differs from self-consistent HSE06 by 0.5% in the energy for each area, +0.01 eV (+0.1%) in the ionisation energy and -0.02 eV (-0.6%) in the gap."], "doubts": ["Some of these results are doubtful; see the notes after them."], "thickness_at_the_crystal's_density_nm": 1.43, "r²SCAN+rVV10_phase": "Of the 72 bonds that its middle has as cut, it has broken 0, and it has made 0 new. As vectors they lie 0.01 Å from the crystal's. The coordination there is 6.0. So it keeps its phase.", "energies": {"about": "The film's energy over that of its crystal and the gases, for the area of its two faces, so it's their mean. The cell takes up 10 H2O, as free molecules at 0 K.", "surface_energy_J_per_m2": {"r²SCAN+rVV10": -0.702, "r²SCAN": -0.695, "PBEsol": -0.864, "LDA": -1.392, "one-shot HSE06": -0.502}, "the_compound's_usual_phase": "rutile (P4₂/mnm)", "the_film's_energy_over_that_phase's_crystal_and_the_gases_meV_per_cation": {"r²SCAN+rVV10": -67.8, "r²SCAN": -56.9, "PBEsol": -107.9, "LDA": -240.5, "one-shot HSE06": -4.6}, "its_own_crystal's_part_of_that_meV_per_cation": {"r²SCAN+rVV10": 99.7, "r²SCAN": 108.8, "PBEsol": 98.0, "LDA": 91.3, "one-shot HSE06": 115.0}, "coverage": "10.91 × (H2O taken up) per nm²", "energy_of_the_change_from_the_bare_film_eV": {"for": "each (H2O taken up)", "r²SCAN+rVV10": -1.389, "r²SCAN": -1.211, "PBEsol": -1.197, "LDA": -1.694, "one-shot HSE06": -0.98, "methods_agree_on_the_sign": "yes"}}, "r²SCAN+rVV10_stress": {"about": "The film's stress beyond its crystal's, as the mean of its two faces. It's positive where a face would shrink, and x is along the cell's first axis.", "surface_stress_N_per_m": {"xx": -3.08, "yy": -2.42, "xy": -0.01}}, "levels_eV": {"the_top's_vacuum_over_the_bottom's": {"r²SCAN+rVV10": 0.0, "r²SCAN": 0.0, "PBEsol": 0.0, "LDA": 0.0}, "about_the_edges": "Against the vacuum beside each face. The film's own edges are its last filled and first empty levels, wherever in the film they lie. The crystal's edges are those of the bulk, placed by the mean potential at the middle layers' cations, so they leave out surface states and confinement.", "the_film's_own_edges": {"r²SCAN+rVV10": {"top": {"ionisation_energy": 7.34, "electron_affinity": 4.15}, "bottom": {"ionisation_energy": 7.34, "electron_affinity": 4.15}, "gap": 3.19}, "one-shot HSE06": {"top": {"ionisation_energy": 8.19, "electron_affinity": 3.83}, "bottom": {"ionisation_energy": 8.19, "electron_affinity": 3.83}, "gap": 4.36}}, "the_crystal's_edges": {"r²SCAN+rVV10": {"top": {"ionisation_energy": 7.33, "electron_affinity": 4.55}, "bottom": {"ionisation_energy": 7.33, "electron_affinity": 4.55}, "gap": 2.78}, "one-shot HSE06": {"top": {"ionisation_energy": 8.17, "electron_affinity": 4.23}, "bottom": {"ionisation_energy": 8.17, "electron_affinity": 4.23}, "gap": 3.94}}, "change_in_the_crystal's_ionisation_energy_from_the_bare_film_as_the_faces'_mean": {"r²SCAN+rVV10": -1.75, "one-shot HSE06": -1.75, "methods_agree_on_the_sign": "yes"}}, "r²SCAN+rVV10_structure": {"about": "Coordinations are Hoppe's effective ones, with their weighted bond lengths. An anion's charge is Bader's, with its hydrogens'. A face's anions are those down to 1.2 Å under its outer layer of cations.", "space_group_within_0.05_A": "P1", "its_cut_leaves_two_like_faces": true, "the_crystal": {"coordination": 6.0, "bond_A": 1.89, "bader_charge_e": 2.59, "anions": ["16 O on 3 cations at 1.89 Å, -1.29 e"]}, "layers_of_cations_from_the_top": {"coordination": [6.0, 6.0, 6.0, 6.0, 6.0, 6.0], "bond_A": [1.888, 1.887, 1.891, 1.891, 1.887, 1.888], "bader_charge_e": [2.58, 2.59, 2.58, 2.58, 2.59, 2.58]}, "spacings_between_them_A": [2.417, 2.382, 2.39, 2.382, 2.417], "their_changes_from_the_crystal's_percent": [1.3, -0.2, 0.1, -0.2, 1.3], "each_face's_anions_and_any_foreign_ones_inside": {"top": ["4 O on 3 cations at 1.89 Å, -1.30 e", "4 OH on 1 cation at 1.86 Å, -0.64 e", "4 OH on 2 cations at 1.90 Å, -0.64 e", "1 OH2 on 0 cations, +0.01 e"], "bottom": ["4 O on 3 cations at 1.89 Å, -1.30 e", "4 OH on 1 cation at 1.86 Å, -0.64 e", "4 OH on 2 cations at 1.90 Å, -0.64 e", "1 OH2 on 0 cations, +0.01 e"]}, "cell_A": [[8.611, 0.0, 0.0], [0.0, 5.324, 0.0], [0.0, 0.0, 33.3]], "fractional_positions": {"O": "0.4963 0.1156 0.7893; 0.8635 0.3772 0.7277; 0.3609 0.3803 0.7276; 0.8813 0.8789 0.7273; 0.3779 0.8625 0.7264; 0.1392 0.0864 0.7035; 0.6388 0.0845 0.7035; 0.1060 0.5858 0.7033; 0.6075 0.5842 0.7032; 0.8913 0.1257 0.6562; 0.8553 0.6259 0.6561; 0.3915 0.1281 0.6561; 0.3546 0.6278 0.6559; 0.6117 0.8846 0.6317; 0.1344 0.3844 0.6317; 0.1120 0.8849 0.6317; 0.6346 0.3841 0.6317; 0.8808 0.8884 0.5833; 0.8654 0.3883 0.5833; 0.3809 0.8888 0.5832; 0.3653 0.3886 0.5832; 0.6316 0.6126 0.5602; 0.1315 0.6125 0.5601; 0.1146 0.1124 0.5601; 0.6147 0.1125 0.5601; 0.8819 0.1129 0.5114; 0.8641 0.6129 0.5114; 0.3641 0.6129 0.5114; 0.3820 0.1129 0.5114; 0.1320 0.3869 0.4886; 0.1141 0.8869 0.4886; 0.6320 0.3869 0.4886; 0.6142 0.8869 0.4886; 0.3647 0.3874 0.4399; 0.8646 0.3874 0.4399; 0.8815 0.8873 0.4399; 0.3816 0.8874 0.4398; 0.1153 0.1113 0.4169; 0.1309 0.6110 0.4168; 0.6154 0.1115 0.4168; 0.6308 0.6114 0.4167; 0.8620 0.6149 0.3684; 0.3845 0.1156 0.3684; 0.8843 0.1154 0.3684; 0.3617 0.6151 0.3683; 0.1046 0.8719 0.3441; 0.1415 0.3716 0.3439; 0.6052 0.8738 0.3439; 0.6413 0.3740 0.3438; 0.3575 0.9155 0.2968; 0.8561 0.9139 0.2968; 0.3887 0.4151 0.2965; 0.8892 0.4133 0.2965; 0.1279 0.6372 0.2736; 0.6313 0.6208 0.2727; 0.1109 0.1193 0.2724; 0.6135 0.1224 0.2723; 0.2460 0.3836 0.2107", "H": "0.6054 0.1538 0.7885; 0.4480 0.2465 0.7731; 0.4349 0.9410 0.7489; 0.8631 0.7134 0.7389; 0.8888 0.2106 0.7379; 0.3348 0.5517 0.7364; 0.2271 0.9887 0.7176; 0.0191 0.4819 0.7160; 0.7271 0.9794 0.7157; 0.5200 0.4787 0.7154; 0.2700 0.0210 0.2846; 0.4771 0.5202 0.2843; 0.7692 0.0177 0.2840; 0.9770 0.5110 0.2825; 0.0848 0.9480 0.2636; 0.6388 0.2891 0.2621; 0.6131 0.7862 0.2612; 0.1848 0.5586 0.2511; 0.1979 0.2528 0.2270; 0.3551 0.3454 0.2114", "Ge": "0.9978 0.8541 0.6801; 0.7496 0.3535 0.6800; 0.2498 0.3524 0.6800; 0.4957 0.8541 0.6800; 0.7464 0.6579 0.6075; 0.9999 0.1580 0.6074; 0.2464 0.6580 0.6074; 0.5000 0.1582 0.6074; 0.9973 0.8423 0.5359; 0.7486 0.3425 0.5359; 0.4974 0.8423 0.5359; 0.2486 0.3422 0.5359; 0.9987 0.1576 0.4642; 0.2475 0.6576 0.4641; 0.7474 0.6574 0.4641; 0.4987 0.1575 0.4641; 0.2500 0.3417 0.3927; 0.9964 0.8418 0.3926; 0.7499 0.3419 0.3926; 0.4963 0.8419 0.3925; 0.2457 0.6456 0.3201; 0.9998 0.1473 0.3200; 0.4996 0.1461 0.3200; 0.7478 0.6456 0.3200"}}, "notes_on_the_results": {"doubts": ["Some of its molecules are on no cation, and can turn at little cost, so its levels and the vacuum's step are those of just one of many nearly tied arrangements."]}, "run_times": ["a crystal's r²SCAN+rVV10 relaxation in VASP, with steps from PET-MAD, 2 runs (6 to 12 atoms): 347 to 884 s each on 16 vCPUs (AMD EPYC).", "a search of the faces with the learned potential PET-MAD, 5 runs (36 to 102 atoms): 136 to 1,154 s each on 16 vCPUs (AMD EPYC, Intel Xeon).", "a film's r²SCAN+rVV10 relaxation in VASP, with steps from PET-MAD, 3 runs (36 atoms): 681 to 828 s each on 16 vCPUs (AMD EPYC, Intel Xeon).", "a film's r²SCAN+rVV10 relaxation in VASP, with steps from PET-MAD, 17 runs (102 atoms): 738 to 2,353 s each on 32 vCPUs (AMD EPYC, Intel Xeon).", "relaxations with the learned potential PET-MAD, 5 runs (36 to 102 atoms): 30 to 94 s each on 8 vCPUs (AMD EPYC, Intel Xeon).", "a film's single points in VASP, in r²SCAN+rVV10, r²SCAN, PBEsol and the LDA, with Bader's charges by critic2 (102 atoms): 3,375 s on 32 vCPUs (AMD EPYC).", "a film's one-shot HSE06 single point in VASP, after one in r²SCAN+rVV10 (102 atoms): 3,683 s on 32 vCPUs (AMD EPYC).", "a crystal's single points in VASP, in r²SCAN+rVV10, r²SCAN, PBEsol and the LDA, with Bader's charges by critic2, 3 runs (6 to 24 atoms): 267 to 495 s each on 16 vCPUs (AMD EPYC, Intel Xeon).", "a crystal's one-shot HSE06 single point in VASP, after one in r²SCAN+rVV10 (24 atoms): 512 s on 32 vCPUs (Intel Xeon).", "a crystal's one-shot HSE06 single point in VASP, after one in r²SCAN+rVV10, 3 runs (6 to 12 atoms): 287 to 1,395 s each on 16 vCPUs (AMD EPYC, Intel Xeon).", "a film's single points in VASP, in r²SCAN+rVV10, r²SCAN, PBEsol and the LDA, with Bader's charges by critic2 (36 atoms): 1,108 s on 16 vCPUs (AMD EPYC).", "a film's one-shot HSE06 single point in VASP, after one in r²SCAN+rVV10 (36 atoms): 1,594 s on 16 vCPUs (AMD EPYC).", "a crystal's single points in VASP, in r²SCAN+rVV10, r²SCAN, PBEsol and the LDA, with Bader's charges by critic2 (12 atoms): 314 s on 8 vCPUs (AMD EPYC).", "a molecule's r²SCAN+rVV10 relaxation in VASP, and its single points in the other functionals (3 atoms): 457 s on 16 vCPUs (AMD EPYC)."]}